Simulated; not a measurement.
{"formula": "Ba2HfTe4", "space_group": "P2_1/m", "property": "electric field gradients and quadrupole couplings", "method": {"name": "r²SCAN+rVV10", "program": "dft", "known_error": "In our tests on 74 crystals, 83 quadrupole couplings of various elements lay typically 10% from the measured ones, and within 25% four times in five, though small ones can be far off."}, "notes": ["The gradients are for atoms at rest. Vzz is the tensor's principal value of largest size. A coupling is the size of eQVzz/h, for the isotope's tabulated quadrupole moment Q (Stone, IAEA, INDC(NDS)-0833, 2021). A site's number counts its element's sites in the structure's order.", "Spin–orbit coupling is left out, which can move the gradients at and beside Hf and Te. In our tests it moved some heavy elements' by next to nothing, and Bi's in Bi₂Se₃ by over half.", "The remaining notes are on the crystal's structure and ground state.", "The gap in r²SCAN+rVV10 is typically 20 to 30% too narrow, by our tests."], "caution": "Some of these results are doubtful; see the notes after them.", "values": {"sites": {"Ba1": {"Vzz_1e21_V_per_m2": 4.63, "asymmetry": 0.92, "Vzz_axis": "along b", "isotope": "137Ba", "quadrupole_coupling_size_MHz": 26.4, "highest_NQR_line_MHz": 14.9}, "Ba2": {"Vzz_1e21_V_per_m2": -3.61, "asymmetry": 0.64, "Vzz_axis": "at 36° to its shortest bond (to Te)", "isotope": "137Ba", "quadrupole_coupling_size_MHz": 20.6, "highest_NQR_line_MHz": 11.0}, "Hf": {"Vzz_1e21_V_per_m2": 8.9, "asymmetry": 0.18, "isotope": "177Hf", "quadrupole_coupling_size_MHz": 725, "highest_NQR_line_MHz": 155}, "Te1": {"Vzz_1e21_V_per_m2": 5.41, "asymmetry": 0.81}, "Te2": {"Vzz_1e21_V_per_m2": -5.94, "asymmetry": 0.02}, "Te3": {"Vzz_1e21_V_per_m2": -7.04, "asymmetry": 0.21}}}, "structure": {"cell": {"a": 7.8, "b": 7.725, "c": 9.701, "beta": 108.33}, "sites": [["Ba", "2e", 0.2171, 0.25, 0.0492], ["Ba", "2e", 0.2627, 0.25, 0.5691], ["Hf", "2e", 0.7748, 0.25, 0.1992], ["Te", "2e", 0.5747, 0.25, 0.3812], ["Te", "2e", 0.5956, 0.25, 0.9119], ["Te", "4f", 0.0154, 0.5125, 0.2651]], "relaxed_in": "r²SCAN+rVV10", "starting_structure": "a calculated one from the Alexandria database"}, "ground_state": {"method": "r²SCAN+rVV10", "program": "dft", "energy_above_hull_meV_per_atom": 81, "magnetic_order": "none"}, "notes_on_the_results": {"notes": ["Where the asymmetry is near 1, Vzz's sign and axis say little."]}, "run_times": {"this_property": ["r²SCAN+rVV10 single point with electric field gradients (14 atoms, 72 k-points): 19 s on 16 vCPUs (Intel Xeon)."]}}